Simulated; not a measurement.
{"formula": "Y3BiO7", "space_group": "P-1", "property": "point defect", "of": {"defect": "Y vacancy", "site": ["Y", "2i", 0.2651, 0.4768, 0.3869]}, "method": {"name": "r²SCAN supercell at one k-point, searched from several starting structures in PBEsol, corrected for its size, and set against HSE06's band edges", "program": "VASP 6.6.1, with our DFT code for the band edges and the permittivity, and pydefect 0.10.1 for the correction"}, "notes": ["Each charge's spin was chosen at a k-point that splits degenerate levels, and in PBEsol unless another came close there, so a higher one may be the true one. Only the nearest neighbours are listed, so longer bonds may be left out.", "The remaining notes are on the crystal's structure and ground state.", "The gap in r²SCAN is typically 20 to 30% too narrow, by our tests."], "caution": "Some of these results are doubtful; see the notes after them.", "values": {"stable_charges": null, "transition_levels": null, "formation_energy_with_fermi_level_at_valence_band_top_eV": null, "formation_energy_with_fermi_level_in_mid_gap_eV": null}, "structure": {"cell": {"a": 6.497, "b": 6.488, "c": 7.643, "alpha": 73.1, "beta": 89.69, "gamma": 81.3}, "sites": [["Y", "2i", 0.2651, 0.4768, 0.3869], ["Y", "2i", 0.271, 0.4629, 0.8827], ["Y", "2i", 0.462, 0.9944, 0.2516], ["Bi", "1a", 0, 0, 0], ["Bi", "1b", 0, 0, 0.5], ["O", "2i", 0.0672, 0.6517, 0.6206], ["O", "2i", 0.0741, 0.6708, 0.0366], ["O", "2i", 0.1209, 0.9013, 0.2754], ["O", "2i", 0.2964, 0.0712, 0.5145], ["O", "2i", 0.2996, 0.0759, 0.9517], ["O", "2i", 0.4436, 0.3515, 0.1671], ["O", "2i", 0.4545, 0.3624, 0.6555]], "relaxed_in": "r²SCAN", "starting_structure": "a guess, made by putting other elements into another crystal's structure, and relaxing or resizing it with learned potentials"}, "ground_state": {"method": "r²SCAN", "program": "our DFT code", "energy_above_hull_meV_per_atom": 0, "magnetic_order": "none"}, "notes_on_the_results": {"notes": ["Charges from +3 to −3 were calculated, in a supercell of 66 atoms whose images lie 9.9 Å apart. There, at one mean-value k-point, away from Γ, VASP relaxed 61 defect structures with PBEsol, and then, with r²SCAN, the best at each charge that the defect held. A relaxation stops, often at its first step in the second functional, once it is predicted to gain under 4 meV more in the first or 8 meV in the second, and that gain is counted. One that runs out of steps may have up to 50 meV left. The size correction (after Kumagai and Oba) uses a static permittivity of 15 to 21 by axis. Of three sites it is on the one that is lowest at a charge of −3, by 0.48 and 0.75 eV in PBEsol. Its other charges were started only there, and on another site its levels may differ.", "The band edges are HSE06's, by our DFT code, 3.0 eV apart. Aligned by the mean electrostatic potential, HSE06's valence-band top lies 0.74 eV below r²SCAN's, and its conduction-band bottom 0.25 eV above r²SCAN's, whose gap is 2.05 eV with the supercell's settings. These values leave out spin–orbit coupling, which widens the ground state's gap by 0.04 eV. Unless it is said below, a deep level stays put while those edges move, so its depth changes by that edge's shift.", "The defect's levels aren't settled, since at a charge of +1 the whole cell rearranged. Started from the same rearrangement, the perfect supercell gains nothing that matters in PBEsol, so the rearrangement is the defect's own, and reaches too far for this cell.", "The study goes on without counting those runs of the defect, so none of the numbers below is settled. As the Fermi level rises through the gap, the defect's charge goes from +3 to +2, then +1, then 0, then −1, then −3. (+3/+2) lies 0.07 eV above the valence-band top and 2.98 eV below the conduction-band bottom. (+2/+1) lies 0.92 eV above the valence-band top and 2.13 eV below the conduction-band bottom. (+1/0) lies 1.01 eV above the valence-band top and 2.04 eV below the conduction-band bottom. (0/−1) lies 1.70 eV above the valence-band top and 1.35 eV below the conduction-band bottom. (−1/−3) lies 2.04 eV above the valence-band top and 1.01 eV below the conduction-band bottom. It takes more than one electron at once, but there the charge −2 lies 0.04 eV higher, so near that a negative U isn't shown.", "At a charge of −3, its 7 nearest O (at first 2.21 to 2.66 Å away) move by 0.2 to 0.4 Å outwards. At a charge of −1, its 7 nearest O (at first 2.21 to 2.66 Å away) move by up to 0.4 Å outwards and 0.3 Å inwards, and two O have formed a bond of 1.50 Å. At a charge of 0, with one unpaired electron and 86% of the atoms' spin on two O, its 7 nearest O (at first 2.21 to 2.66 Å away) move by up to 0.4 Å outwards and 0.5 Å inwards, and two O have formed a bond of 1.36 Å. At a charge of +1, with two unpaired electrons and 73% of the atoms' spin on two O, its 7 nearest O (at first 2.21 to 2.66 Å away) move by up to 0.3 Å outwards and 0.7 Å inwards, and two O have formed a bond of 1.27 Å. At a charge of +2, with one unpaired electron and 85% of the atoms' spin on three O, one O atom nearby moves 1.3 Å towards the site, and then has 2 O at 1.36 to 1.41 Å, while one other O atom moves 1.0 Å.", "Formation energy, not settled: 3.89 eV with the Fermi level in mid-gap (1.89 eV at the valence-band top and 0.52 eV at the conduction-band bottom), with a chemical potential, counted from the element at 0 K, of −8.75 eV for Y, in equilibrium with solid Y₂O₃ from the Materials Project and solid Y₃Bi₅O₁₂ (structure by analogy). By these energies the crystal can't form from O₂ at 1000 K and 1 bar (−1.10 eV for O), so the growth that needs the least of that gas is taken, whether or not it is the best.", "At a charge of −1 the defect can capture a hole from the valence-band top, which frees 1.70 eV. Its luminescence isn't settled, since its levels aren't, so these numbers are only for information. The atoms then move, by 2.5 amu^½ Å in mass-weighted distance, and give 0.91 eV to phonons, so the emission peaks at 0.79 eV. Of that relaxation, 0.25 eV is the correction for the cell's size, mostly for the ions' polarisation beyond it. The motion and its forces are only those within the cell. By the forces that set off that motion, the phonons' mean energy is 42 meV, and so the Huang–Rhys factor is 22. That makes the band 0.46 eV wide at half its height in the cold, and 0.56 eV at 300 K. The two states' parabolas cross 0.17 eV up, which is the classical barrier to capture without light. Any error in HSE06's gap passes into these energies.", "At a charge of +1 and −1 at least one starting structure didn't settle, or rearranged the whole cell, and is left out. At a charge of −1 or above, the vacancy's holes can bond the anions around it in many ways. So further starting structures brought those anions together, or moved one towards the empty site. The most promising new structures, if any, were also relaxed in r²SCAN, and count where it finds them clearly lower. A still lower one isn't ruled out. That near the valence-band top, and at so high a charge, (+3/+2) may not lie in the gap at all, given the error of the correction for the cell's size.", "These further numbers aren't settled. Another state at a charge of +1 isn't counted, since the whole cell rearranged. If it is counted, then by r²SCAN's own states, at +3, +2, +1, 0, −1, −2 and −3, (+2/+1) lies 0.70 eV above the valence-band top, and (+1/0) lies 1.23 eV above the valence-band top.", "The remaining notes are on the crystal's structure and ground state.", "Learned potentials relaxed some other structures of this formula and put them higher, and DFT didn't calculate them, so one may still be lower."], "on_the_method": {"known_error": "This sort of defect wasn't checked systematically, but donors' levels deeper than 0.1 eV were 0.4 eV from measured ones on average, and anion vacancies' 0.6 eV; formation energies were 0.5 eV off for Schottky and Frenkel pairs, nearly all in halides, and a like calculation of neutral oxygen vacancies was 0.8 eV off."}}, "run_times": {"this_property": ["Our DFT code, r²SCAN single point (22 atoms, 36 k-points): 11 s on 4 vCPUs (AMD EPYC).", "Our DFT code, HSE06 single point with band energies (22 atoms, 36 k-points, bands at 1 k-point): 3.3 min on 16 vCPUs (AMD EPYC).", "Our DFT code, r²SCAN single point with band energies (22 atoms, 75 k-points, bands at 4 k-points): 8 s on 16 vCPUs (AMD EPYC).", "Our DFT code, r²SCAN DFPT Γ-point phonons, permittivity and Born charges with their ground state (22 atoms, 60 k-points, further k-points of its own for the field's response): 93 s on 16 vCPUs (AMD EPYC).", "pydefect, finite-size charge corrections, 68 runs: 2 to 3 s each on 4 vCPUs (AMD EPYC), summing to 2.8 min.", "Its runs, timed or not, include those on the perfect crystal, and any on an element, but not those behind its hull of competing phases."]}}